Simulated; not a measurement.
{"formula": "Bi2Te7Cl8", "space_group": "P-1", "property": "band gap under pressure", "method": {"name": "r²SCAN+rVV10, from cells of slightly less and more volume with the shape and atoms relaxed, at 0 K", "program": "dft", "known_error": "In our tests of r²SCAN on nine mostly stiff crystals without moments, the gap's dE/d ln V was on average 1.0 eV from the measured one and its dE/dP 7 meV per GPa, though a soft crystal's error per GPa can be many times that."}, "notes": ["Its molecules, chains or layers are only weakly bound to one another, so the modulus, and any slope per GPa, is rough.", "The slopes leave out spin–orbit coupling, which can change them."], "caution": "Some of these results are doubtful; see the notes after them.", "values": {"gap_slope_with_pressure_meV_per_GPa": -8.1, "gap_slope_with_log_volume_eV": 0.18, "least_direct_gap_slope_with_log_volume_eV": 0.17, "hydrostatic_bulk_modulus_GPa": 22.4}, "structure": {"cell": {"a": 5.465, "b": 13.225, "c": 14.913, "alpha": 102.71, "beta": 95.05, "gamma": 96.7}, "sites": [["Bi", "2i", 0.0849, 0.4078, 0.1108], ["Bi", "2i", 0.199, 0.7404, 0.2245], ["Te", "2i", 0.0587, 0.651, 0.5462], ["Te", "2i", 0.1688, 0.9616, 0.6512], ["Te", "2i", 0.1835, 0.0158, 0.9332], ["Te", "2i", 0.2266, 0.159, 0.4676], ["Te", "2i", 0.3589, 0.4911, 0.5723], ["Te", "2i", 0.4452, 0.8514, 0.9379], ["Te", "2i", 0.4695, 0.8112, 0.6691], ["Cl", "2i", -0.0005, 0.759, 0.8086], ["Cl", "2i", 0.096, 0.5483, 0.2801], ["Cl", "2i", 0.1572, 0.2638, 0.9602], ["Cl", "2i", 0.2064, 0.8506, 0.3911], ["Cl", "2i", 0.284, 0.5781, 0.0559], ["Cl", "2i", 0.3497, 0.9212, 0.1883], ["Cl", "2i", 0.351, 0.2764, 0.729], ["Cl", "2i", 0.465, 0.6001, 0.8291]], "relaxed_in": "r²SCAN+rVV10", "starting_structure": "a measured one from the Crystallography Open Database"}, "ground_state": {"method": "r²SCAN+rVV10", "program": "dft", "energy_above_hull_meV_per_atom": 0, "band_gap_eV": 0.72, "band_gap_with_spin_orbit_eV": 0.65, "magnetic_order": "none"}, "notes_on_the_results": {"notes": ["With 2% less and more volume (steps of 0.02 in ln V), and the shape and atoms relaxed, the pressure changes by +0.48 and −0.42 GPa, which is a bulk modulus of 22.4 GPa. Each 1% of volume changes a by 0.26%, b by 0.32% and c by 0.45%, and the angles too.", "The r²SCAN+rVV10 gap changes by −3 meV when squeezed and by +4 meV when stretched, so dE/d ln V is 0.18 eV and dE/dP is −8.1 meV per GPa.", "The gap stays direct, so the least direct gap has nearly the same slope.", "A slope of under 1 eV in the volume is within the method's error, so even its sign is unsure.", "The remaining notes are on the crystal's structure and ground state.", "The ground state's band edges weren't searched for again with spin–orbit coupling, so its gap with that may be too wide.", "Spin–orbit coupling narrows the gap in r²SCAN+rVV10 little, if at all. In our tests on such compounds of Pb, Bi or Po, that gap was typically 20 to 30% narrower than HSE06's, which may itself be too wide."]}, "run_times": {"this_property": ["r²SCAN+rVV10 relaxation in a fixed cell, 9 runs (34 atoms, 48 k-points): from 35 s (1 step) to 5.9 min (7 steps) on 16 vCPUs, summing to 31 min.", "r²SCAN+rVV10 single point with band energies, 3 runs (34 atoms, 24 k-points, bands at 29 k-points): 17 to 75 s each on 16 vCPUs, summing to 2.4 min.", "Together these used 9.0 vCPU-hours."]}}